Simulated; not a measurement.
{"formula": "Lu2Si2O7", "space_group": "C2/m", "property": "point defect", "of": {"defect": "Cl on O's site", "site": ["O", "8j", 0.2362, 0.1515, 0.2197]}, "method": {"name": "r²SCAN supercell at one k-point, searched from several starting structures in PBEsol, relaxed in VASP, given its energies by single points in our DFT code, corrected for its size, and set against HSE06's band edges, with VASP's changes of energy in a larger supercell of 132 atoms", "program": "VASP 6.6.1 for the supercells' structures, with our DFT code for their energies, our DFT code for the band edges and the permittivity, and pydefect 0.10.1 for the correction", "known_error": "Twenty donors' levels were 0.15 eV from measured ones on average, but the seven deeper than 0.1 eV were 0.4 off and the worst 1.4; formation energies were 0.5 eV off for Schottky and Frenkel pairs, nearly all in halides, and a like calculation of neutral oxygen vacancies was 0.8 eV off; those tests had no larger supercell. All those tests but the oxygen vacancies' had VASP's energies for the supercells, and not our DFT code's. The cells weren't relaxed again in our DFT code, which would usually change the energies only slightly. A capture's relaxation and emission peak are more sensitive to that."}, "notes": ["Only the nearest neighbours are listed, so longer bonds may be left out. An element's sites are numbered in the order in which the structure lists them. HSE06 often makes so wide a gap too narrow, by a few tenths of an eV or, in the widest, by over 2 eV, so levels may lie further from one edge or both than is given, and one just inside the true gap may be missed. The edges' error also passes into the formation energies of charged states, and of those with a shallow or localised carrier.", "The remaining notes are on the crystal's structure and ground state.", "The gap in r²SCAN is typically 20 to 30% too narrow, by our tests."], "structure": {"cell": {"a": 6.758, "b": 8.831, "c": 4.727, "beta": 102.09}, "sites": [["Lu", "4g", 0, 0.3076, 0], ["Si", "4i", 0.22, 0, 0.4113], ["O", "2c", 0, 0, 0.5], ["O", "4i", 0.3846, 0, 0.7153], ["O", "8j", 0.2362, 0.1515, 0.2197]], "relaxed_in": "r²SCAN", "starting_structure": "a measured one from the Crystallography Open Database"}, "values": {"host_band_gap_eV": 6.54, "stable_charges": [1, -1], "transition_levels": [{"charges": "+1/-1", "above_valence_band_eV": 4.94, "below_conduction_band_eV": 1.6}], "formation_energy_with_fermi_level_at_valence_band_top_eV": {"+1": -1.8, "0": 3.46, "-1": 8.08}, "formation_energy_with_fermi_level_in_mid_gap_eV": 1.47, "growth_for_these_energies": {"favours_the_defect": "most", "chemical_potentials_from_elements_at_0_K_eV": {"Cl": -2.32, "O": -4.53}, "in_equilibrium_with": ["elemental Si", "solid SiO₂ from the Materials Project", "solid LuOCl (structure by analogy)"]}, "capture_of_a_carrier": {"charge_before": -1, "captures": "hole", "zero_phonon_line_eV": 4.62, "relaxation_energy_eV": null, "mean_phonon_energy_meV": null, "huang_rhys_factor": null, "classical_barrier_to_nonradiative_capture_eV": null, "emission_peak_if_radiative_eV": null, "emission_width_at_300_K_eV": null}}, "ground_state": {"method": "r²SCAN", "program": "our DFT code", "energy_above_hull_meV_per_atom": 0, "magnetic_order": "none"}, "notes_on_the_results": {"notes": ["Charges from +1 to −1 were calculated, in a supercell of 66 atoms whose images lie 9.5 Å apart. There, at one mean-value k-point, away from Γ, VASP relaxed 27 defect structures with PBEsol, and then, with r²SCAN, the best at each charge that the defect held. A relaxation stops, often at its first step in the second functional, once it is predicted to gain under 4 meV more in the first or 8 meV in the second, and that gain is counted. One that runs out of steps may have up to 50 meV left. The size correction (after Kumagai and Oba) uses a static permittivity of 7.8 to 9.3 by axis. Each of three sites of O had its own search through the charges. The numbers here are for the site O3, on which the defect costs least in r²SCAN, to within 0.05 eV, at a charge of −1.", "Aligned by the mean electrostatic potential, HSE06's valence-band top lies 0.88 eV below r²SCAN's, and its conduction-band bottom 0.34 eV above r²SCAN's, whose gap is 5.31 eV with the supercell's settings. Unless it is said below, a deep level stays put while those edges move, so its depth changes by that edge's shift.", "The formation energies and levels are from single points in our DFT code with r²SCAN, at the same k-point, on the structures that VASP relaxed: the perfect cell's and the defect's at charges of +1, 0 and −1. The elements' energies are our DFT code's too, as the chemical potentials are. The structures, the spins, the orbitals that decide which states count, the changes in the larger supercell and the relaxation that follows a capture are VASP's. So are r²SCAN's own gap and band edges above, and the energy by which the perfect crystal traps a carrier, which therefore compares only roughly with the energies here. Any other structure's energy is VASP's, plus the two codes' difference at the nearest of those charges.", "With r²SCAN, VASP also relaxed the states that are stable or nearly so in a larger supercell, of 132 atoms whose images lie 12.6 Å apart, and corrected them likewise. That changed their energies by +0.06 eV at +1, −0.01 eV at 0 and 0.00 eV at −1. The results include those changes, while the structures, the relaxation that follows a capture and any other state's energy are the first cell's. Counting from the valence-band top, the first cell alone gave (+1/−1) at 4.97 eV.", "The level (+1/−1) takes more than one electron at once (negative U), and there the charge 0 lies 0.32 eV higher.", "At a charge of +1, it has 1 Si at 2.13 Å and 2 Lu at 2.53 to 2.69 Å, where O had 1 Si at 1.63 Å and 2 Lu at 2.20 to 2.27 Å, and lies 0.3 Å off the site. At a charge of −1, it has 3 Lu at 2.48 to 2.95 Å and 6 O at 2.77 to 3.00 Å, where O had 1 Si at 1.63 Å, 2 Lu at 2.20 to 2.27 Å and 4 O at 2.64 to 2.85 Å (of which 1 Si is now 3.10 Å away), and lies 0.8 Å off the site, and one Si atom has moved 1.2 Å away from the defect's site.", "At a charge of −1 the defect can capture a hole from the valence-band top, which frees 4.62 eV. The energy that the atoms then give to phonons is too sensitive to the small forces that were left on the initial structure, so it isn't given, and nor is what follows from it. Any error in HSE06's gap passes into these energies. This capture is at the level (0/−1), 4.62 eV above the valence-band top and 1.92 eV below the conduction-band bottom. That isn't among the levels above, since the state at a charge of 0 misses being stable by 0.32 eV where it comes nearest. In that state, with one unpaired electron and 38% of the atoms' spin on one Si, it has 2 Lu at 2.50 to 2.53 Å, 6 O at 2.79 to 3.00 Å and 1 Si at 2.86 Å, where O had 1 Si at 1.63 Å, 2 Lu at 2.20 to 2.27 Å and 4 O at 2.64 to 2.85 Å, and lies 0.6 Å off the site, and one Si atom has moved 1.1 Å away from the defect's site. The hole is taken from its band's edge, though by this method it first traps itself in this crystal, by 0.83 eV, which would lower the zero-phonon line by as much.", "The levels on the other sites are only for information, and are from r²SCAN's energies in the first supercell, counted from HSE06's valence-band top. On O1 it costs 0.41 eV less in mid-gap, and has (+1/0) at 5.86 eV; (0/−1) unsettled at 5.94 eV. On O2 it costs 0.58 eV more in mid-gap, and has (+1/−1) at 5.24 eV.", "Cl₂ and O₂ are taken as no richer than at 1000 K and 1 bar, and all else is at 0 K. With the Fermi level less than 1.80 eV above the valence-band top its energy is below zero, so it would form until it had pushed the Fermi level back."]}, "run_times": {"this_property": ["Our DFT code, r²SCAN single point, 5 runs: from 6 s (11 atoms, 75 k-points) to 78 s (66 atoms, 1 k-point, spin-polarised) on 4 vCPUs (Intel Xeon), summing to 3.6 min.", "Our DFT code, HSE06 single point with band energies (11 atoms, 36 k-points, bands at 4 k-points): 41 s on 16 vCPUs (AMD EPYC).", "Our DFT code, r²SCAN single point with band energies (11 atoms, 144 k-points, bands at 4 k-points): 12 s on 4 vCPUs (AMD EPYC).", "Our DFT code, r²SCAN DFPT Γ-point phonons, permittivity and Born charges with their ground state (11 atoms, 75 k-points, further k-points of its own for the field's response): 27 s on 16 vCPUs (AMD EPYC).", "pydefect, finite-size charge corrections, 32 runs: 2 to 4 s each on 4 vCPUs, summing to 77 s.", "Its runs, timed or not, include those on the perfect crystal, and any on an element, but not those behind its hull of competing phases."]}}